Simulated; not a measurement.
{"formula": "Ga23O27N5", "space_group": "P1", "property": "orbital make-up of the electronic states", "method": {"name": "r²SCAN, with Löwdin's projections of the states", "program": "our DFT code", "known_error": "In our tests on 61 crystals, our DFT code and VASP agreed within 0.05 eV on a centre and 1 point on a share nine times in ten, but another choice of orbitals often changes a share by 10 to 60% of itself, and typically moves a centre by 0.1 eV, or by 0.3 for an early metal's d and 0.7 for a metal's p."}, "notes": ["Our DFT code projects the states on free atoms' orbitals, made orthogonal by Löwdin's method, and our own script averages over energy, so counts and shares are approximate.", "A shell's centre is the mean energy of the middle 80% of its filled states, over all its element's atoms, and its marks are the means around their 10% and 90% points. Its count includes its share of the bonds, so a formally empty shell has one too.", "What a shell has below the lowest energy that is counted, as in the 2s bands of N, O and F, is left out, so its count can be short.", "Energies are from the valence-band top, and states are counted down to −12 eV, or −17 for Ga 4s. A shell may have gaps between its marks, so its centre is a mean and needn't be a level. Weight in a distant band can pull a mark far out, and the centre too.", "The shares of the highest filled and the lowest empty state are means over any states that are degenerate with them. Those within 0.3 eV can differ, since a flatter band nearby can outweigh that state.", "The rest of the states lies in shells that aren't named, such as most elements' outer s, or in no orbital, as between the atoms.", "The remaining notes are on the crystal's structure and ground state.", "The gap in r²SCAN is typically 20 to 30% too narrow, by our tests."], "values": {"filled_shells": {"Ga 4s": {"electrons_per_atom": 0.6, "centre_eV": -6.93, "lower_mark_eV": -10.9, "upper_mark_eV": -4.0}, "Ga 4p": {"electrons_per_atom": 0.8, "centre_eV": -4.7, "lower_mark_eV": -7.0, "upper_mark_eV": -2.3}, "O 2p": {"electrons_per_atom": 4.9, "centre_eV": -4.04, "lower_mark_eV": -7.1, "upper_mark_eV": -1.7}, "N 2p": {"electrons_per_atom": 4.3, "centre_eV": -2.63, "lower_mark_eV": -6.5, "upper_mark_eV": -0.9}}, "shares_within_0.3_eV_of_the_valence_band_top_percent": {"N 2p": 81, "O 2p": 9, "Ga 4p": 5, "the rest": 4}, "shares_within_0.3_eV_of_the_conduction_band_bottom_percent": {"Ga 4s": 54, "Ga 4p": 7, "O 2p": 6, "N 2p": 2, "the rest": 31}, "shares_of_the_highest_filled_state_percent": {"N 2p": 83, "O 2p": 8, "Ga 4p": 5, "the rest": 3}, "shares_of_the_lowest_empty_state_percent": {"Ga 4s": 60, "Ga 4p": 4, "O 2p": 2, "N 2p": 1, "the rest": 33}}, "structure": {"cell": {"a": 5.839, "b": 5.844, "c": 19.328, "alpha": 81.85, "beta": 82.25, "gamma": 60.54}, "sites": [["Ga", "1a", 0, 0, 0], ["Ga", "1a", -0.0018, 0.4653, 0.0952], ["Ga", "1a", 0.0207, 0.4673, 0.5949], ["Ga", "1a", 0.0227, 0.9689, 0.5958], ["Ga", "1a", 0.1503, 0.1083, 0.7293], ["Ga", "1a", 0.2293, 0.1891, 0.445], ["Ga", "1a", 0.2593, 0.7222, 0.3456], ["Ga", "1a", 0.2604, 0.7155, 0.8485], ["Ga", "1a", 0.2692, 0.2385, 0.2572], ["Ga", "1a", 0.3805, 0.3048, 0.9654], ["Ga", "1a", 0.4899, 0.4445, 0.6968], ["Ga", "1a", 0.496, 0.4615, 0.0919], ["Ga", "1a", 0.4978, 0.9711, 0.0945], ["Ga", "1a", 0.5055, 0.9758, 0.597], ["Ga", "1a", 0.5192, 0.5084, 0.5071], ["Ga", "1a", 0.6283, 0.5954, 0.2251], ["Ga", "1a", 0.7354, 0.6796, 0.9376], ["Ga", "1a", 0.7533, 0.7159, 0.3429], ["Ga", "1a", 0.7587, 0.2227, 0.3461], ["Ga", "1a", 0.7598, 0.2131, 0.8466], ["Ga", "1a", 0.7837, 0.7469, 0.7548], ["Ga", "1a", 0.8919, 0.8405, 0.4742], ["Ga", "1a", 0.9719, 0.9363, 0.1892], ["O", "1a", 0.0603, 0.0178, 0.9047], ["O", "1a", 0.0597, 0.0239, 0.4084], ["O", "1a", 0.0611, 0.5563, 0.4058], ["O", "1a", 0.0905, 0.5324, 0.9136], ["O", "1a", 0.177, 0.6444, 0.0408], ["O", "1a", 0.1775, 0.1596, 0.0371], ["O", "1a", 0.302, 0.2826, 0.1547], ["O", "1a", 0.3171, 0.8058, 0.6611], ["O", "1a", 0.3219, 0.2774, 0.6625], ["O", "1a", 0.3357, 0.7665, 0.1555], ["O", "1a", 0.433, 0.8931, 0.7851], ["O", "1a", 0.4425, 0.4082, 0.2872], ["O", "1a", 0.4534, 0.4118, 0.7918], ["O", "1a", 0.5636, 0.5141, 0.9089], ["O", "1a", 0.5663, 0.5275, 0.4076], ["O", "1a", 0.583, 0.029, 0.9075], ["O", "1a", 0.5999, 0.0204, 0.4077], ["O", "1a", 0.6815, 0.6494, 0.0408], ["O", "1a", 0.6992, 0.6696, 0.5361], ["O", "1a", 0.7006, 0.1434, 0.537], ["O", "1a", 0.7992, 0.3005, 0.157], ["O", "1a", 0.8039, 0.7701, 0.1566], ["O", "1a", 0.8164, 0.7921, 0.6542], ["O", "1a", 0.848, 0.2752, 0.6586], ["O", "1a", 0.9337, 0.3931, 0.7836], ["O", "1a", 0.9391, 0.9038, 0.2881], ["O", "1a", 0.9578, 0.9129, 0.7849], ["N", "1a", 0.1641, 0.6742, 0.5386], ["N", "1a", 0.1979, 0.1568, 0.5427], ["N", "1a", 0.4472, 0.8796, 0.2871], ["N", "1a", 0.6424, 0.1693, 0.0359], ["N", "1a", 0.9123, 0.4132, 0.2873]], "relaxed_in": "r²SCAN", "starting_structure": "a calculated one from the Alexandria database"}, "ground_state": {"method": "r²SCAN", "program": "our DFT code", "energy_above_hull_meV_per_atom": 68, "magnetic_order": "none"}, "run_times": {"this_property": ["Our DFT code, r²SCAN single point with density of states (55 atoms, 75 k-points, 363-point k-mesh for the density of states): 23 min on 16 vCPUs (Intel Xeon)."]}}